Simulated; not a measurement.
{"formula": "Cd2GeS4", "space_group": "I-42m", "property": "refractive index and optical absorption", "method": {"name": "r²SCAN+rVV10 by independent particles, moved to HSE06's gap, without excitons, local fields, phonons or spin–orbit coupling", "program": "dft", "known_error": "In our tests on 54 crystals with direct gaps over 1.2 eV, it missed the refractive index measured below the gap by 3% on average, while Abbe numbers were about a quarter too high, and absorption near the edge was often only half the measured."}, "notes": ["The onsets share the error of HSE06's gap. In our tests on 150 semiconductors to which it gave 1 to 4 eV, HSE06 missed the measured gap by 0.3 eV on average, and was up to about 1 eV too narrow in ionic ones.", "The remaining notes are on the crystal's structure and ground state.", "The gap in r²SCAN+rVV10 is typically 20 to 30% too narrow, by our tests."], "values": {"refractive_index_at_long_wavelengths": 2.28, "electronic_permittivity": 5.2, "refractive_index_at_589_nm": 2.39, "refractive_index_at_589_nm_by_polarisation": {"across c": 2.41, "along c": 2.34}, "birefringence_at_long_wavelengths": 0.066, "birefringence_at_589_nm": 0.068, "abbe_number": 15, "onset_of_direct_absorption_at_1_per_μm_eV": 3.29, "onset_above_band_gap_eV": 0.18, "onset_of_direct_absorption_at_10_per_μm_eV": 4.0, "direct_absorption_at_589_nm_per_μm": 0, "efficiency_of_an_ideal_solar_cell_0.5_μm_thick_by_direct_absorption_percent": 2.2}, "structure": {"cell": {"a": 5.934, "c": 9.846}, "sites": [["Cd", "4d", 0, 0.5, 0.25], ["Ge", "2a", 0, 0, 0], ["S", "8i", 0.2329, 0.2329, 0.1065]], "relaxed_in": "r²SCAN+rVV10", "starting_structure": "a calculated one, made by putting other elements into a structure from the Materials Project or the Crystallography Open Database and relaxing it with the learned potential PET-OMat"}, "ground_state": {"method": "r²SCAN+rVV10", "program": "dft", "energy_above_hull_meV_per_atom": 6, "magnetic_order": "none"}, "notes_on_the_results": {"notes": ["Every transition is moved up by 0.63 eV, which makes the least direct gap 3.27 eV, as in HSE06. The band gap in HSE06 is 3.11 eV, and without phonons nothing is absorbed between the two.", "The transition across r²SCAN+rVV10's least direct gap, at Γ, is allowed: its Kane energy 2|p|²/m is 9.45 eV, as a mean over polarisations (9.9 across c and 8.5 along c). That is summed over the 3 transitions within about 0.03 eV of the lowest.", "The polarisations' onsets lie close together: their spread, from where one reaches 1 per μm to where all do, is 0.01 eV.", "Up to 10 eV, the mean ε₂, smoothed by 0.1 eV, has peaks of 3.6 at 4.4 eV, 8.7 at 5.9 eV and 7.5 at 8.2 eV.", "Sunlight (AM1.5G) offers 1.3 mA/cm² above the band gap of 3.11 eV, of which a film 500 nm thick on a mirror, with no reflection at its front, absorbs 0.8 by direct transitions. With only the radiative loss of a perfect absorber with that gap, a film's efficiency would be 2.2%."]}, "run_times": {"this_property": ["HSE06 single point with band energies (7 atoms, 75 k-points, bands at 5 k-points): 35 s on 16 vCPUs (AMD EPYC).", "r²SCAN+rVV10 single point with independent-particle optics (7 atoms, 5×5×5 k-mesh, 72 bands, k·p interpolation between the k-points): 53 s on 4 vCPUs (Intel Xeon Platinum 8124M).", "r²SCAN+rVV10 single point with independent-particle optics (7 atoms, 5×5×5 k-mesh, 1 k-point for the optics, 15 empty bands): 30 s on 4 vCPUs (Intel Xeon Platinum 8488C).", "Together these used 15 vCPU-minutes."]}}